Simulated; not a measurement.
{"film": "amorphous Sc₂O₃", "gas": "Ne", "method": "Plane-wave PAW DFT in VASP 6.6.1, at Γ, in fixed periodic cells with one neutral molecule or atom of the gas. The learned potential PET-MAD-S 1.6, with D3, proposed the sites and paths, and chose the optimiser's steps. Any structure here was then relaxed on r²SCAN+rVV10's own forces, with a cutoff of 400 eV and VASP's standard PAW datasets for most non-metals. Those settings also gave the vibrations, and leave multiple bonds such as N₂'s about 1% too long. Energies are single points at those structures, with more accurate datasets and a cutoff of 600 eV, in r²SCAN+rVV10, rev-vdW-DF2, PBE0-D3(BJ) and r²SCAN. The last lacks long-range dispersion, and any of them may prefer another site or path than the first's. Spin is assumed to be absent. Energies have no zero-point or thermal term, unless they say so.", "cells": "The film is modelled by 6 periodic cells, with no surface, which were chosen from 11 for a low energy and a wide gap. First the learned potential PET-MAD-S 1.6 quenched them from the melt at a median of about 300 K/ps, with springs to keep hot anions from pairing. r²SCAN, in an earlier build of our DFT code, then aged each by keeping whichever of over 100 local disturbances lowered it, and r²SCAN+rVV10 relaxed it to zero stress. This case tried 5 of them, with their atoms relaxed again in VASP.", "check_against_measurements": "This case has no verdict of its own. r²SCAN+rVV10's medians, with zero-point energy, were compared with measurements by marks that were set beforehand. Plain, melt-quenched amorphous SiO₂ passes, against silica glass. For He, Ne, H₂, O₂, Ar and N₂ the barriers to diffusion are off by 0.11 eV (14%) on average, and the permeabilities, at 200 to 1,000 °C, by a factor of 5. With Kr too, the permeabilities' activation energies are off by 0.16 eV (19%). Ar's barriers are too high, and O₂'s and N₂'s too low. SiO₂ of ordinary density that was built by bond switching is too open: its permeabilities are about 30 times too high, and their activation energies just miss their mark of 25%. A looser set of four barriers to diffusion, whose real films may differ from these cells, is off by 44%, and misses its mark of 35%. He's in amorphous ZrSiO₄ is within 1%, and water's is too low by under 10% in SiO₂ and by about a quarter in porous SiCOH, but H₂'s in hydrogenated carbon is six times too high. Against membranes that probably have pores or defects, with no mark, the activation energies of He and H₂ in SiC:H are six to eight times too high, and in the most methylated SiCOH, He's is about 20% too high and CO₂'s a third of the measured one. So a deposited film may pass a gas far more easily than these cells do.", "known_errors": "These are of the barrier to permeation in r²SCAN+rVV10, with percentages of the values' mean size. A case's cells scatter by 0.42 eV (37%) on average, as a standard deviation, so a median of five is itself rough. In cells of 22 films, nearly all of light elements, eight k-points or single points in a second code (our DFT code) each moved it by under 0.01 eV (under 1%) on average. Relaxing at the final settings moved it by 0.02 eV (1%), mostly through one cell that fell by a fifth. In the learned potential, eight copies of the cell with one molecule lowered it by 0.04 eV (3%) on average, and by up to 0.12 eV, in the 20 that converged. A harder search from another seed gave the same value, to 0.03 eV, in 24 of 28 cells, a lower one in two, a higher one in one, and no path in one. ", "film_alone": {"atoms_in_a_cell": {"O": 63, "Sc": 42}, "density_g_per_cm3": 3.84, "median_gap_at_Γ_eV": {"r²SCAN+rVV10": 4.22, "rev-vdW-DF2": 3.73, "PBE0-D3(BJ)": 6.22, "r²SCAN": 4.23}}, "definitions": "A cell's path is the lowest that was found on which the gas can go on without end, in any one direction, through the periodic film. A window is a narrow place between two voids, and a top is a maximum of the energy along a path. The barrier to permeation is the highest top's energy minus the free gas's, and is negative where the whole path lies below that. The barrier to diffusion is that top's energy minus the cell's lowest site's, for a gas that has come to equilibrium among the sites. The gas has to stay whole, with no new covalent bond, though it may bind to a metal's ion, and H₂O, NH₃, HF and H₂ to any cation. Nothing here includes pinholes, cracks, grain boundaries, pores wider than a cell or transport after a reaction, any of which can carry far more in a real film. The potential searched the windows, dropping any hop in which the gas reacts, and it alone shows that a path joins up. DFT converged those of its tops that could be the highest, and their rivals, and then relaxed to both sides of the highest. A ring is a loop of the film's bonds at that top. The gas is followed in straight lines from the top to the minima on both sides, and may cross the smallest ring well before or after the top, which counts only if that ring is still whole. A larger ring is also named if one was found around the gas at the top. A top's lowest vibration is taken for the one along the path, and is left out. The gas's vibrations are harmonic, with the film held. One whose force constant is negative or under 0.05 eV/Å² is listed as soft, and is raised to that wherever it's used. The film's strain energy is that of its atoms as they stand, with the gas taken away, minus the relaxed film's. Two of the film's atoms count as bonded up to 0.33 Å beyond their covalent radii's sum, but not a metal to a metal, Si or Ge, nor two cations that only share an edge. A bond is listed as broken or made only if their distance also changes by more than 0.5 Å.", "cells_with_a_value": 5, "doubts": ["Some of these results are doubtful; see the notes after them."], "median_barrier_to_permeation_eV": {"r²SCAN+rVV10": 2.58, "rev-vdW-DF2": 2.74, "PBE0-D3(BJ)": 2.7, "r²SCAN": 2.72}, "methods_with_dispersion_agree_on_that": {"on_the_sign": true, "spread_eV": 0.16, "as_a_percent_of_r²SCAN+rVV10's": 6}, "median_barrier_to_diffusion_eV": {"r²SCAN+rVV10": 1.79, "rev-vdW-DF2": 1.75, "PBE0-D3(BJ)": 1.84, "r²SCAN": 1.79}, "r²SCAN+rVV10's_medians_with_the_gas's_zero-point_energy_eV": {"permeation": 2.62, "diffusion": 1.8}, "rough_permeability": {"about": "By transition-state theory at each cell's highest top alone: (kT/h) × (q_top/q_gas) × exp(−E/kT) × L²/(3V) ÷ RT. E is the barrier to permeation with no zero-point energy, L the path's repeat and V the cell's volume. q_top is the partition function of the gas's vibrations there, less the lowest, and q_gas the free ideal gas's in a unit volume, both from the bottoms of their wells. Every method takes r²SCAN+rVV10's vibrations. For a dilute gas, the flux through a film is this times the difference in pressure, divided by the thickness. It leaves out other paths and tops, tunnelling, the film's own motion and any change in the film on heating. It's therefore uncertain by a power of ten at best, and by many where the barrier is high, the film is cold or the cells differ.", "median_log10_of_mol_per_m_s_Pa": {"25 °C": {"r²SCAN+rVV10": -58.1, "rev-vdW-DF2": -60.9, "PBE0-D3(BJ)": -60.0, "r²SCAN": -60.3}, "200 °C": {"r²SCAN+rVV10": -41.8, "rev-vdW-DF2": -43.6, "PBE0-D3(BJ)": -43.0, "r²SCAN": -43.2}, "400 °C": {"r²SCAN+rVV10": -33.5, "rev-vdW-DF2": -34.8, "PBE0-D3(BJ)": -34.3, "r²SCAN": -34.5}}, "r²SCAN+rVV10's_in_each_cell": {"25 °C": [-62.8, -50.6, -55.6, -59.2, -58.1], "200 °C": [-44.8, -37.1, -40.2, -42.5, -41.8], "400 °C": [-35.7, -30.3, -32.5, -34.1, -33.5]}}, "by_cell": {"cell 1": {"search": "The potential tried 73 windows and relaxed 94 hops among 57 sites, in 33,942 force calls. The path repeats after 11.0 Å. DFT was run at 1 of its 7 tops, and at 6 of rival paths.", "highest_top": {"energy_above_the_free_gas_eV": {"r²SCAN+rVV10": 2.84, "rev-vdW-DF2": 3.0, "PBE0-D3(BJ)": 3.03, "r²SCAN": 2.99}, "r²SCAN+rVV10": {"it_is": "a converged saddle", "zero-point_energy_above_the_free_gas's_eV": 0.05, "gas's_wavenumbers_per_cm": [380, 440], "nearest_contacts_Å": "Ne···O 2.15, Ne···O 2.16, Ne···O 2.20, Ne···Sc 2.32, Ne···Sc 2.38, Ne···Sc 2.46", "gas's_Bader_charge": -0.07, "from_its_centre_to_the_untouched_film's_nearest_atom_Å": 1.8, "film's_largest_move_Å": "O 0.42", "film's_strain_energy_eV": 1.09, "film's_bonds_changed": "none", "film's_atoms_within_4_Å_of_that_centre": "O -0.67 1.46 -1.43; O 1.27 0.22 1.73; O -0.82 -1.97 -0.54; Sc 1.14 -1.79 0.95; Sc 0.16 2.31 0.56; Sc -1.75 -0.52 -1.65; O 2.21 0.53 -1.63; O -1.26 1.92 1.96; O -1.74 -0.89 2.50; O 1.96 -2.36 -0.85; Sc -0.33 0.46 3.14; Sc -2.06 -2.25 1.02; Sc 1.01 1.80 -2.56; O -3.30 -1.04 -0.08; O 1.83 2.93 -0.55; O -0.61 -1.35 -3.23; O -0.22 -2.96 1.97; Sc 3.30 1.46 -0.24; Sc 0.32 -2.95 -2.07; O -3.22 0.99 -1.79; Sc 3.30 -1.10 -1.92"}}, "barrier_to_diffusion_eV": {"r²SCAN+rVV10": 1.79, "rev-vdW-DF2": 1.75, "PBE0-D3(BJ)": 1.84, "r²SCAN": 1.79}, "the_step_across_that_top_in_r²SCAN+rVV10": {"gas's_move_Å": 3.6, "film's_largest_move_Å": 0.3, "smallest_ring_found_that_the_gas_passes_through": "Sc₃O₃", "top_above_the_minima_on_its_two_sides,_at_the_relaxations'_settings_eV": [1.66, 1.45]}}, "cell 2": {"search": "The potential tried 72 windows and relaxed 30 hops among 30 sites, in 15,279 force calls. The path repeats after 10.9 Å. DFT was run at 2 of its 3 tops, and at 0 of rival paths.", "highest_top": {"energy_above_the_free_gas_eV": {"r²SCAN+rVV10": 2.12, "rev-vdW-DF2": 2.32, "PBE0-D3(BJ)": 2.32, "r²SCAN": 2.27}, "r²SCAN+rVV10": {"it_is": "a converged saddle", "zero-point_energy_above_the_free_gas's_eV": 0.05, "gas's_wavenumbers_per_cm": [340, 440], "nearest_contacts_Å": "Ne···O 2.16, Ne···Sc 2.17, Ne···O 2.26, Ne···O 2.31, Ne···O 2.32, Ne···O 2.71", "gas's_Bader_charge": -0.07, "from_its_centre_to_the_untouched_film's_nearest_atom_Å": 1.92, "film's_largest_move_Å": "O 0.35", "film's_strain_energy_eV": 0.62, "film's_bonds_changed": "none", "film's_atoms_within_4_Å_of_that_centre": "O -1.72 0.64 -1.14; Sc 0.77 -1.45 1.42; O 1.50 1.40 -0.95; O 1.00 0.39 2.05; O -0.67 -2.22 -0.07; O 2.12 -1.68 -0.20; Sc -0.34 2.11 -1.81; Sc -2.25 -1.35 -1.10; Sc 2.25 1.55 0.88; Sc 0.74 -2.57 -1.67; Sc -0.45 1.76 2.70; O -2.05 0.49 2.48; O -1.05 -1.68 -2.68; O 1.18 3.06 1.77; O -0.47 -2.47 2.81; O -1.54 3.15 1.64; Sc 2.54 1.23 -2.66; Sc -3.40 -0.76 1.82; Sc -3.43 1.57 -1.23; O 3.76 0.12 1.26"}}, "barrier_to_diffusion_eV": {"r²SCAN+rVV10": 1.38, "rev-vdW-DF2": 1.38, "PBE0-D3(BJ)": 1.33, "r²SCAN": 1.37}, "the_step_across_that_top_in_r²SCAN+rVV10": {"gas's_move_Å": 3.8, "film's_largest_move_Å": 0.5, "smallest_ring_found_that_the_gas_passes_through": "Sc₄O₄", "top_above_the_minima_on_its_two_sides,_at_the_relaxations'_settings_eV": [1.27, 0.89]}}, "cell 3": {"search": "The potential tried 73 windows and relaxed 133 hops among 55 sites, in 53,058 force calls. The path repeats after 10.7 Å. DFT was run at 1 of its 7 tops, and at 0 of rival paths.", "highest_top": {"energy_above_the_free_gas_eV": {"r²SCAN+rVV10": 2.42, "rev-vdW-DF2": 2.65, "PBE0-D3(BJ)": 2.48, "r²SCAN": 2.54}, "r²SCAN+rVV10": {"it_is": "a converged saddle", "zero-point_energy_above_the_free_gas's_eV": 0.04, "gas's_wavenumbers_per_cm": [290, 390], "nearest_contacts_Å": "Ne···Sc 2.23, Ne···O 2.27, Ne···O 2.29, Ne···O 2.41, Ne···O 2.42, Ne···O 2.49", "gas's_Bader_charge": -0.08, "from_its_centre_to_the_untouched_film's_nearest_atom_Å": 1.54, "film's_largest_move_Å": "O 1.33", "film's_strain_energy_eV": 1.07, "film's_bonds_changed": {"broken": {"Sc–O": 2}}, "film's_atoms_within_4_Å_of_that_centre": "Sc 2.19 -0.37 -0.27; O -1.64 1.45 -0.61; O -1.69 -1.35 0.74; O 1.77 1.19 1.12; O 1.19 -0.17 -2.10; O 1.35 -1.51 1.46; Sc -0.12 -2.52 0.43; Sc -0.59 0.85 -2.46; Sc -0.29 2.76 0.15; O 0.78 2.30 -1.52; Sc -2.86 0.25 0.49; Sc 0.92 -0.02 2.79; O 1.59 -2.46 -0.86; Sc 1.05 -1.90 -2.99; O 3.37 1.11 -1.15; O -0.83 3.06 2.05; O -2.84 0.31 2.54; Sc 2.55 2.82 -0.40; Sc -2.03 -1.78 2.73; O -0.74 -0.84 -3.80"}}, "barrier_to_diffusion_eV": {"r²SCAN+rVV10": 2.08, "rev-vdW-DF2": 2.12, "PBE0-D3(BJ)": 1.96, "r²SCAN": 2.05}, "the_step_across_that_top_in_r²SCAN+rVV10": {"gas's_move_Å": 3.7, "film's_largest_move_Å": 1.1, "smallest_ring_found_that_the_gas_passes_through": "Sc₄O₄", "top_above_the_minima_on_its_two_sides,_at_the_relaxations'_settings_eV": [1.07, 2.09]}}, "cell 4": {"search": "The potential tried 70 windows and relaxed 168 hops among 72 sites, in 73,675 force calls. The path repeats after 11.0 Å. DFT was run at 5 of its 11 tops, and at 10 of rival paths.", "highest_top": {"energy_above_the_free_gas_eV": {"r²SCAN+rVV10": 2.64, "rev-vdW-DF2": 2.74, "PBE0-D3(BJ)": 3.03, "r²SCAN": 2.81}, "r²SCAN+rVV10": {"it_is": "a converged saddle", "zero-point_energy_above_the_free_gas's_eV": 0.05, "gas's_wavenumbers_per_cm": [310, 420], "nearest_contacts_Å": "Ne···Sc 2.18, Ne···O 2.19, Ne···O 2.31, Ne···O 2.35, Ne···Sc 2.45, Ne···O 2.46", "gas's_Bader_charge": -0.07, "from_its_centre_to_the_untouched_film's_nearest_atom_Å": 1.52, "film's_largest_move_Å": "O 1.38", "film's_strain_energy_eV": 1.29, "part_of_that_which_stays_once_the_film_is_relaxed_without_the_gas_eV": 0.44, "film's_bonds_changed": {"broken": {"Sc–O": 7}, "made": {"Sc–O": 9}}, "film's_atoms_within_4_Å_of_that_centre": "Sc 0.82 1.89 -0.72; O -1.46 -1.30 0.98; O -1.23 1.95 -0.21; O 1.22 -1.57 -1.25; Sc 0.02 -2.45 0.06; O 2.15 1.05 0.54; O 1.64 -1.46 1.52; Sc 2.81 -0.89 -0.12; O -0.89 0.77 -2.70; O -0.06 0.51 2.95; O 1.75 1.03 -2.25; Sc 1.84 0.49 2.40; Sc 0.73 -0.66 -2.93; Sc -1.99 0.14 2.39; Sc -2.71 0.89 -1.25; O -1.26 -3.12 -1.46; Sc -3.22 -2.07 0.67; Sc -2.17 3.20 0.98"}}, "barrier_to_diffusion_eV": {"r²SCAN+rVV10": 2.36, "rev-vdW-DF2": 2.3, "PBE0-D3(BJ)": 2.54, "r²SCAN": 2.38}, "the_step_across_that_top_in_r²SCAN+rVV10": {"gas's_move_Å": 4.9, "film's_largest_move_Å": 0.5, "smallest_ring_found_that_the_gas_passes_through": "Sc₄O₄", "larger_ring_found_around_the_gas_at_the_top": "Sc₅O₅", "top_above_the_minima_on_its_two_sides,_at_the_relaxations'_settings_eV": [1.05, 1.12]}}, "cell 5": {"search": "The potential tried 74 windows and relaxed 120 hops among 64 sites, in 46,601 force calls. The path repeats after 10.8 Å. DFT was run at 3 of its 8 tops, and at 13 of rival paths.", "highest_top": {"energy_above_the_free_gas_eV": {"r²SCAN+rVV10": 2.58, "rev-vdW-DF2": 2.76, "PBE0-D3(BJ)": 2.7, "r²SCAN": 2.72}, "r²SCAN+rVV10": {"it_is": "a converged saddle", "zero-point_energy_above_the_free_gas's_eV": 0.04, "gas's_wavenumbers_per_cm": [240, 330], "nearest_contacts_Å": "Ne···Sc 2.31, Ne···O 2.34, Ne···O 2.43, Ne···O 2.44, Ne···Sc 2.58, Ne···O 2.66", "gas's_Bader_charge": -0.06, "from_its_centre_to_the_untouched_film's_nearest_atom_Å": 2.14, "film's_largest_move_Å": "Sc 1.02", "film's_strain_energy_eV": 1.88, "film's_bonds_changed": {"broken": {"Sc–O": 4}, "made": {"Sc–O": 2}}, "film's_atoms_within_4_Å_of_that_centre": "Sc 2.20 -0.20 -0.67; O -0.98 1.44 1.57; O -1.90 -0.06 -1.51; O 0.85 -1.74 -1.48; Sc -2.05 1.56 -0.16; O 1.96 -1.57 0.86; O 2.10 1.50 0.65; Sc 0.40 -2.68 0.39; O -0.68 -1.80 2.01; O 1.67 1.36 -1.81; Sc -0.38 -0.03 2.79; O -0.73 2.78 -0.97; O -1.59 -2.51 -0.63; Sc 0.67 2.65 1.58; Sc -0.89 -1.77 -2.56; O -3.59 0.36 0.59; Sc -3.35 -1.37 -0.60; O 1.46 1.49 3.13; Sc 0.35 2.63 -2.75"}}, "barrier_to_diffusion_eV": {"r²SCAN+rVV10": 1.53, "rev-vdW-DF2": 1.48, "PBE0-D3(BJ)": 1.4, "r²SCAN": 1.5}, "the_step_across_that_top_in_r²SCAN+rVV10": {"gas's_move_Å": 0.3, "film's_largest_move_Å": 2.2, "top_above_the_minima_on_its_two_sides,_at_the_relaxations'_settings_eV": [1.56, 0.59]}}}, "notes_on_the_results": {"doubts": ["In cell 4, r²SCAN+rVV10 confirmed no saddle at 1 of the path's tops, and slid well aside and below the proposal there, so the value may be too low.", "The search in cell 4 stopped at its limit, so a lower path is more likely to have been missed there.", "Across cell 5's highest top the gas's centre moves only 0.3 Å, so there it only turns or shifts, and a lower path may avoid that."]}, "run_times": ["r²SCAN+rVV10 relaxation and vibrations of the free gas, in VASP (1 atoms): 50 s on 16 vCPUs (AMD EPYC).", "single points in r²SCAN+rVV10, then rev-vdW-DF2, then r²SCAN, then PBE0-D3(BJ), in VASP, 16 runs (1 to 106 atoms): 209 to 6,224 s each on 16 vCPUs (AMD EPYC, Intel Xeon).", "r²SCAN+rVV10 relaxation of the film alone, in VASP, 12 runs (105 atoms): 303 to 1,558 s each on 16 vCPUs (AMD EPYC, Intel Xeon).", "the search for sites and paths with the learned potential PET-MAD-S 1.6, 5 runs (106 atoms): 2,072 to 7,821 s each on 16 vCPUs (AMD EPYC, Intel Xeon).", "r²SCAN+rVV10 relaxation of the gas at a site, in VASP, 15 runs (106 atoms): 277 to 961 s each on 16 vCPUs (AMD EPYC, Intel Xeon).", "r²SCAN+rVV10 search for the saddle at a top, in VASP, 41 runs (106 atoms): 503 to 4,561 s each on 16 vCPUs (AMD EPYC, Intel Xeon).", "r²SCAN+rVV10 relaxations from both sides of the highest top, in VASP, 5 runs (106 atoms): 2,316 to 4,768 s each on 16 vCPUs (AMD EPYC, Intel Xeon).", "single points in r²SCAN+rVV10, in VASP, 10 runs (105 atoms): 414 to 651 s each on 16 vCPUs (AMD EPYC, Intel Xeon).", "r²SCAN+rVV10 vibrations of the gas in the held film, in VASP, 10 runs (106 atoms): 573 to 1,268 s each on 16 vCPUs (AMD EPYC, Intel Xeon).", "r²SCAN+rVV10 second search for a saddle, with the electrons converged to 1e-7 eV, in VASP, 4 runs (106 atoms): 1,332 to 1,688 s each on 16 vCPUs (AMD EPYC, Intel Xeon)."]}